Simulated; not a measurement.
{"material": "amorphous Hf₅₇W₃₈La₅ oxide", "nominal_atomic_percent": {"Hf": 16.99, "La": 1.49, "O": 70.19, "W": 11.33}, "how_its_cells_were_made": "The learned potential PET-MAD-S 1.6 cooled 6 melts of about 100 atoms (starting temperature 4300 to 4500 K) at 94 to 99 K/ps, with its pressure corrected to DFT's, to 45% of their starting temperature, and then to 300 K in a few ps. VASP, in r²SCAN+rVV10 without spin, then relaxed each glass's atoms and volume at 0 K. Springs kept the hot anions from pairing. So fast a quench leaves more disorder than a real glass has, and the composition may really crystallise or unmix.", "cell": "Number 1 of 6. One cell's values scatter about the glass's.", "atoms_in_the_cell": {"Hf": 17, "La": 2, "O": 70, "W": 11}, "structure": {"method": "A learned potential's quench, last relaxed in r²SCAN+rVV10 by our DFT code.", "cubic_cell_side_angstrom": 11.087, "positions_angstrom": {"Hf": [[4.35, 5.64, 0.35], [8.68, 6.18, 7.9], [5.21, 6.52, 8.03], [7.4, 3.19, 8.53], [5.63, 0.68, 6.55], [3.27, 9.6, 6.62], [10.04, 10.97, 3.2], [0.32, 10.52, 6.6], [4.23, 3.81, 6.47], [3.63, 2.46, 0.76], [7.32, 6.6, 10.73], [7.71, 4.71, 2.16], [9.88, 5.66, 5.07], [10.58, 5.18, 1.45], [6.81, 6.35, 5.15], [0.92, 0.78, 0.72], [8.38, 1.84, 0.99]], "La": [[3.08, 0.45, 3.73], [1.73, 6.35, 7.35]], "O": [[9.32, 4.23, 8.74], [5.31, 6.83, 10.02], [2.4, 2.84, 3.77], [8.75, 9.98, 10.54], [8.34, 2.3, 6.91], [10.1, 0.79, 5.42], [8.2, 5.19, 6.11], [6.78, 5.94, 3.3], [2.7, 4.81, 5.45], [4.95, 4.07, 4.23], [5.73, 2.63, 7.56], [7.75, 2.31, 10.21], [2.96, 8.98, 4.45], [8.61, 7.32, 9.43], [1.4, 8.58, 6.31], [0.53, 1.16, 7.74], [6.28, 5.12, 0.71], [10.03, 0.7, 1.2], [0.38, 4.76, 10.71], [1.08, 7.57, 9.37], [8.77, 5.61, 0.59], [2.34, 1.32, 9.95], [4.97, 7.12, 1.84], [6.92, 1.34, 4.92], [5.65, 8.02, 4.46], [1.82, 10.2, 8.08], [11.03, 9.57, 4.54], [4.72, 1.88, 2.6], [4.05, 0.13, 7.8], [3.97, 3.93, 10.58], [1.7, 2.57, 1.07], [10.97, 7.11, 0.74], [1.1, 4.98, 2.81], [10.89, 2.04, 10.17], [4.69, 10.45, 5.44], [3.91, 7.84, 7.33], [7.05, 7.54, 7.05], [9.64, 9.38, 7.02], [2.95, 2.47, 7.39], [8.99, 1.62, 3.36], [6.09, 9.71, 0.23], [6.98, 5.2, 8.75], [0.99, 9.77, 0.14], [0.58, 6.66, 4.74], [3.74, 5.17, 8.01], [4.6, 1.98, 5.27], [2.98, 0.37, 1.26], [7.44, 0.16, 1.71], [7.57, 3.56, 4.24], [1.31, 8.32, 2.51], [9.47, 3.46, 1.48], [10.09, 3.58, 5.13], [3.69, 4.45, 2.0], [1.01, 3.97, 8.19], [7.48, 7.9, 1.1], [9.4, 9.39, 2.17], [9.48, 5.57, 3.12], [3.2, 6.63, 3.67], [3.57, 9.59, 10.32], [6.85, 2.83, 2.06], [0.84, 0.3, 2.76], [4.9, 1.03, 10.89], [4.31, 9.63, 2.31], [8.65, 7.48, 5.14], [2.72, 7.02, 0.42], [6.99, 10.28, 6.96], [8.33, 10.05, 4.64], [5.54, 5.4, 6.32], [2.0, 0.07, 5.76], [10.48, 6.14, 7.03]], "W": [[10.93, 3.65, 9.43], [5.93, 2.6, 3.84], [4.46, 10.46, 0.41], [1.2, 8.28, 4.25], [8.02, 9.65, 0.96], [8.14, 9.13, 6.11], [2.31, 1.01, 8.21], [4.37, 7.98, 3.22], [1.24, 7.99, 11.07], [2.66, 4.54, 3.55], [8.92, 2.22, 5.14]]}}, "density": {"method": "The volume that VASP's r²SCAN+rVV10 gave after the learned potential's quench.", "known_error": "It was 4% from the measured density (root mean square) in 45 oxide glasses and dense films.", "g_per_cm3": 7.87}, "thermal_conductivity": {"method": "Calculated by the harmonic theory of Allen and Feldman, in r²SCAN+rVV10 without spin, by our plane-wave PAW DFT code. That relaxed the cell's atoms again at its volume, to 0.003 eV/Å, and found its force constants by perturbation theory, at 500 eV and Γ. They were interpolated to 4×4×4 wavevectors, with the long-ranged forces of the Born charges. A mode's diffusivity sums its couplings to the others by the heat flux, and we gave that sum's delta function a Gaussian's standard deviation of 1.1 meV, which is four spacings of the lower half of the modes. The modes have Bose–Einstein statistics, and the structure is frozen at every temperature. Anharmonicity, the long free paths of sound waves, any electrons' heat and a film's interfaces are left out.", "known_error": "It usually reads low, and it failed its check on films. For about 55 bulk oxide glasses at room temperature, it gave a median 0.8 of the measured value, and 0.65 to 1.1 for eight in ten. About a quarter of those were measured as diffusivities, which we multiplied by our own heat capacities. For 19 oxide and nitride films the median was 0.8 too, but that range was 0.5 to 1.6, and it predicted the changes between one laboratory's films no better than assuming none. In–Zn and In–Ga–Zn oxides read 0.45 to 0.75, and no oxide of Hf or Zr could be checked. Other temperatures are nearly unchecked, and the cold values can be much lower still, as Si₃N₄'s was at 100 K.", "at_300_k_w_per_m_k": 0.589, "along_x_y_and_z_at_300_k_w_per_m_k": [0.614, 0.62, 0.532], "by_temperature_w_per_m_k": {"100 K": 0.317, "150 K": 0.416, "200 K": 0.49, "250 K": 0.547, "300 K": 0.589, "400 K": 0.645, "500 K": 0.678, "600 K": 0.698}}, "dielectric_response": {"method": "Perturbation theory in r²SCAN+rVV10 by our DFT code, on a shifted 2×2×2 mesh, with the ions' part from the harmonic modes at Γ. One soft mode can dominate that part in a cell.", "known_error": "These weren't themselves checked against measurements. In 356 oxide cells both constants were a median 2% above those of a method in VASP, whose static constant erred by about 25% against measured oxides. That one was 1.6 to 1.8 times too high for five of nine films with much La or Zr, and only 0.4 to 0.6 of the four highest measured constants, those of Nb₂O₅, SrTa₂O₆, LaLuO₃ and a bismuth borate.", "electronic_dielectric_constant": 4.13, "static_dielectric_constant": 15.3, "mean_born_charges_e": {"Hf": 5.17, "La": 4.52, "O": -2.24, "W": 5.41}}, "run_times": ["r²SCAN+rVV10 relaxation, perturbation theory with a field and Allen–Feldman sums in our DFT code (100 atoms): 683 s on 16 vCPUs (AMD EPYC)."]}